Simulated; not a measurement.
{"step": "WO2Cl2* → WO2Cl* + Cl*", "face": "tetragonal WSi₂(112)", "about": "Part of a network of reactions for the thermal atomic layer deposition of WSi2 on itself. The slab was cut from the crystal at rev-vdW-DF2's lattice (a = 3.226, c = 7.858 Å), and is 8.4 Å thick, with its lowest 57% of atoms held and Si outermost. In rev-vdW-DF2 it had the lowest surface energy of 19 endings of 9 low-index faces that aren't polar, each in its smallest cell, at chemical potentials midway between those of the film's equilibria with its two neighbouring solids. In rev-vdW-DF2's tests of this slab with Cl, CO and an adatom, a finer k-mesh than the energies' moved an energy of adsorption by up to 0.005 eV (0.3%), a wider cell (where the site was the same) by 0.04 eV (2.4%), and more held layers by 0.09 eV (5.5%), where the percentages are of those energies' mean size. Its outer atoms shift off their symmetric places, in patterns that lie within 0.02 eV a cell of one another. The film is taken to be this form of the crystal, though it may grow in another, or be amorphous.", "method": "Plane-wave PAW DFT in our DFT code. rev-vdW-DF2 made the structures and vibrations, from starts that learned potentials proposed, and r²SCAN+rVV10, optB88-vdW and RPBE are single points on those structures. optB88-vdW is close kin to rev-vdW-DF2, so their agreement shows little, and RPBE has no dispersion, so it binds large fragments too weakly. A star marks what is adsorbed. Each fragment is alone in its cell on a clean face, where a film that grows is crowded and rough. Energies are electronic, with no zero-point energy unless they say so. The slab is W24Si60, with its lowest 48 atoms held, in a cell of 1.24 nm² by 25 Å, with a dipole correction. Its k-mesh is 2×2 shifted for structures and 3×3 for energies, which are extrapolated from a Gaussian smearing of 0.2 eV. Each energy had a search for lower electronic states. rev-vdW-DF2's also tested for a magnet, and the other methods have spin only where it found one. Wavenumbers are with the slab held still, so by the reduced mass the stretch of a bond to one of its atoms is too low, by up to about half where that atom is much the lighter. Reactants and products are each at their lowest found, and apart, from runs that aren't among those timed here. For a metal complex that any cycle doses, a whole silane, H2, O2, O3 and N2O, that is only among the forms in which it lands from the gas. Free molecules and solids were relaxed in rev-vdW-DF2 too, in cells and meshes of their own, and each method has one cutoff for them and the slab. Atoms count as bonded within 1.22 times the sum of their covalent radii plus 0.1 Å, and hollows of different stacking aren't told apart.", "search": "The learned potential PET-MAD began 18 scans and 40 guesses with the bonds half made, and refined the lowest, which it also tried at 24 other places. Another learned potential climbed from 32 copies of the lowest tops. DFT tried 3 of the lowest paths, and a lower one may exist. Moves between sites and conformers are taken to be faster than the step. One calculator jumped between all these structures, which is the likely cause of any warning on its trajectory's energy.", "known_errors": ["Against 15 barriers of small molecules on Ru, Rh, Ir and NiAl, derived from measurements (three are those of functionals that match molecular beams, one of them RPBE), the mean absolute error was 0.41 eV (46% of the mean size) in rev-vdW-DF2, 0.50 (55%) in r²SCAN+rVV10, 0.35 (39%) in optB88-vdW and 0.16 (18%) in RPBE. On average rev-vdW-DF2 put the 7 from the gas 0.56 eV (77%) too low, the 5 splittings on the surface 0.29 eV (31%) too low and the 3 recombinations 0.28 eV (22%) too high. In rev-vdW-DF2, 29 differences between them of over 0.2 eV (0.87 on average) were 58% off, and 86% had the right sign. So rev-vdW-DF2 missed our pass mark (0.2 eV and 25%, with differences under 50% off and 85% right in sign). RPBE met it. Trends between faces are barely tested. No measured case had a halogen, a precursor or a large ligand, or was on Mo or a silicide.", "In all 26 whole reactions that were checked against tabulated enthalpies (of metal halides, carbonyls and RuO₄), all four methods put the way from the gaseous precursor to the film too far uphill, by a mean 1.6 to 1.9 eV a molecule (47% to 57% of the mean size). Their spread doesn't show this error, and how it's shared among the steps is unknown.", "A random 162 steps were searched again on PET-MAD alone, about three times as hard and from another seed. In rev-vdW-DF2 its top was over 0.1 eV lower (about 14% of a typical barrier) in 24, and that much higher in 11. Only 10 of the lower ones were converged saddles that lead to the products, and those were at most 0.5 eV lower.", "As a test of the program alone, VASP made r²SCAN+rVV10 single points on the same structures for 1099 steps of smaller fragments without spin. Its barriers differed from our DFT code's by a mean 0.004 eV (0.6% of their mean size), and by at most 0.03."], "outcome": "The top is a saddle that was converged on DFT's forces, with a negative curvature along its mode. DFT relaxations from its two sides gave the structures before and after it. Those could stop at 0.05 eV/Å, so either may be a shelf and no true minimum.", "top_above_the_reactants_eV": {"r²SCAN+rVV10": 0.78, "optB88-vdW": 0.74, "RPBE": 0.47}, "top_above_the_free_molecule_eV": {"r²SCAN+rVV10": -2.54, "optB88-vdW": -2.23, "RPBE": -0.98, "signs": "agree"}, "reaction_energy_eV": {"rev-vdW-DF2": -0.85, "r²SCAN+rVV10": -1.03, "optB88-vdW": -0.77, "RPBE": -1.07, "range": "0.30 eV, 32% of their mean size (0.26 eV without RPBE)", "signs": "agree"}, "rates": {"about": "By transition-state theory, at kT/h over the highest in free energy of the top and the two sides, with no tunnelling, diffusion or count of equivalent paths. Where two fragments meet, a constant is per site, and is to be multiplied by both coverages. The adsorbate's atoms vibrate harmonically on a rigid slab, with imaginary modes and those under 50 cm⁻¹ raised to that, which understates the entropy of what is loosely bound.", "°C": [200, 300, 400], "forward": {"rev-vdW-DF2_zero_point_change_to_the_top_eV": -0.01, "rev-vdW-DF2_prefactor_over_the_top_at_300_°C_per_s": "8.0e+12", "log10_rate_constant_per_s": {"rev-vdW-DF2": [4.9, 6.3, 7.3], "r²SCAN+rVV10": [4.6, 6.1, 7.1], "optB88-vdW": [5.0, 6.4, 7.4], "RPBE": [7.9, 8.8, 9.4], "range": [3.3, 2.7, 2.3], "range_without_RPBE": [0.4, 0.3, 0.3]}}, "backward": {"rev-vdW-DF2_zero_point_change_to_the_top_eV": 0.0, "rev-vdW-DF2_prefactor_over_the_top_at_300_°C_per_s": "4.1e+12", "log10_rate_constant_per_s": {"rev-vdW-DF2": [-4.6, -1.6, 0.5], "r²SCAN+rVV10": [-6.7, -3.3, -0.9], "optB88-vdW": [-3.6, -0.8, 1.2], "RPBE": [-3.9, -1.0, 1.0], "range": [3.1, 2.5, 2.1], "range_without_RPBE": [3.1, 2.5, 2.1]}}, "from_the_gas": {"about": "Of an ideal gas that is trapped at every collision, and then either leaves or takes this step, on 15 sites a nm².", "collisions_per_site_and_s_at_10_Pa": [4800.0, 4300.0, 4000.0], "log10_chance_per_collision": {"rev-vdW-DF2": [0.0, 0.0, 0.0], "r²SCAN+rVV10": [0.0, 0.0, 0.0], "optB88-vdW": [0.0, 0.0, 0.0], "RPBE": [0.0, 0.0, 0.0], "range": [0.0, 0.0, 0.0], "range_without_RPBE": [0.0, 0.0, 0.0]}}}, "in_rev-vdW-DF2": {"apart": {"WO2Cl2*": "W to 3 Si and 1 W; O to 1 Si (×2)", "WO2Cl*": "W to 5 Si and 2 W; O to 1 Si (×2)", "Cl*": "Cl to 1 Si"}, "along_the_path": {"before": {"eV_against_the_top_on_the_structures_mesh": -0.24, "parting_W1–Cl2_Å": 2.72, "bonded": "W to 2 Si and 1 W; Cl to 1 Si; O to 1 Si"}, "top": {"eV_against_the_top_on_the_structures_mesh": 0.0, "parting_W1–Cl2_Å": 4.03, "bonded": "W to 2 Si and 1 W; Cl to 1 Si; O to 1 Si"}, "after": {"eV_against_the_top_on_the_structures_mesh": -0.82, "parting_W1–Cl2_Å": 4.6, "bonded": "W to 3 Si and 1 W; Cl to 1 Si; O to 1 Si (×2)"}}, "at_the_top": {"bonds_to_the_slab_Å": {"W1–Si(s)": [2.66, 3.04], "W1–W(s)": [2.67], "Cl2–Si(s)": [2.1], "O5–Si(s)": [1.71]}, "own_bonds_Å": {"W1–Cl3": 2.3, "W1–O4": 1.7, "W1–O5": 1.88}, "bader_charge_e": -1.46, "bader_charges_e": {"W1": 1.85, "Cl2": -0.71, "Cl3": -0.52, "O4": -0.81, "O5": -1.28}, "work_function_eV": {"clean": 4.63, "with_it": 5.08}, "d_band_centre_of_the_bonded_atoms_when_clean_eV": -0.31, "largest_move_of_a_slab_atom_Å": 0.71, "wavenumbers_cm-1": "8i 56 58 78 105 123 129 174 229 288 309 367 550 670 981", "structure_Å": "W1 0.00 0.00 1.52; Cl2 3.70 1.44 2.19; Cl3 -1.15 1.70 2.54; O4 1.42 -0.30 2.41; O5 -0.93 -1.62 1.67; W(s) 0.57 -0.13 -1.09; Si(s) -0.26 2.27 -0.48; Si(s) -0.85 -2.02 0.00; Si(s) 3.03 1.27 0.21"}}, "doubts": ["Some of these results are doubtful; see the notes after them."], "notes_on_the_results": {"doubts": ["On PET-MAD the molecule broke as it landed in 13 of 112 tries, so it probably also has a faster way to split than this one."]}, "run_times": ["a search for a fragment's poses with the learned potential PET-MAD (89 atoms): 1,208 s on 16 vCPUs (AMD EPYC).", "a search for a step's saddles with the learned potential PET-MAD (89 atoms): 828 s on 16 vCPUs (AMD EPYC).", "rev-vdW-DF2 search for a saddle and its ends in our DFT code, with the learned potential PET-MAD choosing the steps, 2 runs (89 atoms): 660 to 1,027 s each on 16 vCPUs (AMD EPYC).", "rev-vdW-DF2 relaxation of a slab in our DFT code (84 atoms): 26 s on 16 vCPUs (AMD EPYC).", "rev-vdW-DF2 single point on a slab in our DFT code, with a search for lower electronic states, 3 runs (84 to 89 atoms): 16 to 218 s each on 16 vCPUs (AMD EPYC).", "r²SCAN+rVV10 single point on a slab in our DFT code, with a search for lower electronic states, 2 runs (84 to 89 atoms): 82 to 140 s each on 16 vCPUs (AMD EPYC).", "optB88-vdW single point on a slab in our DFT code, with a search for lower electronic states, 2 runs (84 to 89 atoms): 29 to 43 s each on 16 vCPUs (AMD EPYC).", "RPBE single point on a slab in our DFT code, with a search for lower electronic states, 2 runs (84 to 89 atoms): 19 to 28 s each on 16 vCPUs (AMD EPYC).", "searches for saddles and their ends with a learned potential, and not DFT (89 atoms): 31 s on one shared H100.", "rev-vdW-DF2 force constants of an adsorbate by finite differences in our DFT code (89 atoms): 431 s on 16 vCPUs (AMD EPYC)."]}